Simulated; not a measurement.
{"property": "core-level binding energies and their shifts (XPS)", "surface": "amorphous InGaZnO₄ with 6.9 OH per nm²", "species": "Hhfac (hexafluoroacetylacetone (enol)), after a reaction on the surface. It is split into C5HF6O2 (bonded to the surface's Ga) and H (bonded to the surface's O). Within the adsorbate 1 O–H bond opened. Within the slab 1 Ga–O bond opened.", "structure_from": "r²SCAN+rVV10 in our DFT code relaxed it, after a search with a learned potential. That search was for the whole adsorbate and met this product on the way, so other products may lie lower, and the barrier to it wasn't calculated. In that functional it lies at -1.92 eV from the clean slab and the free adsorbate.", "series": ["Core levels of the products of the adsorption of Hhfac on hydroxylated amorphous oxides, changing the oxide"], "slab": "The slab was cut from a glass that the learned potential PET-MAD-S 1.6 quenched from the melt, and that r²SCAN+rVV10 relaxed to zero stress. Its lower part is held, and carries three split water molecules. That potential placed the water, and annealed the slab, and r²SCAN+rVV10 then chose among several forms. Here its cell has 57 O, 12 Zn, 12 In, 12 Ga, 16 H, 5 C and 6 F in all, on 1.16 nm², which makes 0.86 of the added species per nm². This is one patch of 1.2 nm² of one glass, whose sites differ from each other and from other patches'. The clean face is metastable, as a rearranged form of a slab of 105 atoms lies about 0.4 eV lower in r²SCAN+rVV10.", "definition": "A binding energy is the energy that takes one electron out of that atom's core shell, with the other electrons relaxed and the nuclei held, as in the main line of an X-ray photoelectron spectrum (XPS). It counts from the clean face's vacuum level, with the substrate's own lines held where they are on the clean face, as spectra are aligned in practice. A measured spectrum counts from the sample's Fermi level, and so lies several eV lower, so it's the distances between the lines here, the substrate's included, that compare with one. A shift is this line less the other, so that a positive one is a higher binding energy. Its initial-state part is the change in the depth of the shell's Kohn–Sham level without a hole, and its final-state part is the rest, which is negative where the hole is better screened. Satellites, multiplets and vibrations are left out.", "method": "Plane-wave PAW DFT in VASP 6.6.1, in r²SCAN, HSE06 and PBEsol, all on that one structure, with a cutoff of 450 eV, real-space projectors, Gaussian smearing of 0.05 eV, the Γ point, and the Coulomb kernel cut off across the vacuum. The PAW files are O, Zn, In_d, Ga_d, H, C and F. Each energy is the difference of two self-consistent total energies, with and without the hole (ΔSCF). The hole is spherical and has no spin, and the rest of the core is frozen. The runs have no spin. The electron leaves the slab. Our own classical correction turns the thin slab, with a hole in every cell, into a thick solid with one hole. It treats the hole as a charge in a layered dielectric (after Komsa and Pasquarello, Phys. Rev. Lett. 110, 095505, 2013), whose permittivity is the slab's own answer to a field in r²SCAN. With a hole the bands' fillings are held, with few or no empty bands, so VASP's warnings of too few bands and of their order are expected. The energy is minimised until a step gains under 3 meV, or for at most 16 steps (twice, if those still gain over 30), in PBEsol from the ground state's orbitals, and then in each other functional from the last one's. That aims at the state which grows out of the ground state, though where the hole pulls an empty level down, electrons can drift into it. Charges are Bader's, from critic2, and count the hole's own. They're only a rough guide to a shift, since a hole makes its atom's basin swell, and the border between two atoms of one element moves easily. So a species' gain of Bader electrons overstates what the hole draws from the slab, most of all where its atom is bonded to the surface. A bond here is a distance within about 0.4 Å of the sum of two covalent radii.", "scale": "The calculation gives only differences, so each functional is made to match one measured line of each element, which no shift depends on: O 1s at 539.9 eV in H2O gas (as given by Ozaki et al., 2016); F 1s at 694.31 eV in HF gas (as given by Beach, 1985); C 1s at 290.84 eV in CH4 gas (as given by Wang and Chong, 2025); Ga 2p3/2 at 1116.4 eV from the Fermi level in gallium (as given by the X-Ray Data Booklet), with HSE06 made to match r²SCAN on GaMe3 gas instead; In 3d5/2 at 443.9 eV from the Fermi level in indium (as given by the X-Ray Data Booklet), with HSE06 made to match r²SCAN on InMe3 gas instead; Zn 2p3/2 at 1021.8 eV from the Fermi level in zinc (as given by the X-Ray Data Booklet), with HSE06 made to match r²SCAN on ZnMe2 gas instead. ", "known_errors": "Our lab check was on OH, water and small molecules on oxides, half of them on TiO₂. r²SCAN missed 14 measured shifts between two lines of one element in one sample by 0.30 eV on average, or 11% of their mean size (HSE06 by 0.31 eV and PBEsol by 0.29 eV), and by 1.1 at most, and had the right sign in 14 of the 14 of 0.2 eV or more. It missed 4 distances between lines of unlike elements by 0.34 eV on average, or 0.16% (HSE06 by 0.26 eV and PBEsol by 0.53 eV), and by 0.5 at most. That met our own marks. It had no case like this one, with such a species on this sort of substrate, so these values' errors may be larger. The scale of Ga, In and Zn is set in a metallic crystal, and carries over to other materials less well. On such scales r²SCAN's binding energies of gases were off from measurements by -0.1 to +0.1 eV for Sn, -1.2 to -0.3 eV for Ti, -1.1 to -0.3 eV for Cr, +0.3 to +0.4 eV for Fe and +0.2 to +0.9 eV for Co (at most 0.3%), and no other element was tested. A distance between such a line and another element's has that error too, and shifts between like compounds should be surer. On the molecules by which we chose the PAW files, r²SCAN's shifts differed on average from those of all-electron PySCF, whose whole core relaxes, by 0.03 eV for O (2%; 8 molecules; 0.05 eV in the final-state part alone), 0.03 eV for F (3%; 8 molecules; 0.01 eV in the final-state part alone), 0.05 eV for C (1%; 10 molecules; 0.03 eV in the final-state part alone), 0.04 eV for Ga (2%; 4 molecules; 0.29 eV in the final-state part alone), 0.04 eV for In (2%; 3 molecules; 0.08 eV in the final-state part alone) and 0.14 eV for Zn (6%; 3 molecules; 0.29 eV in the final-state part alone). In tests on a few insulators and semiconductors, a line moved by 0.03 eV on average and 0.16 at most with the holes twice as far apart, at the same coverage (21 holes, in PBEsol); by 0.03 eV on average and 0.10 at most with a thicker slab (9 holes, in PBEsol); by 0.01 eV on average and 0.08 at most with a finer k-mesh (15 holes, in PBEsol); by 0.03 eV on average and 0.13 at most with a cutoff of 600 eV and exact projectors (9 holes, in r²SCAN). Between our thin slabs of one compound, the distance of the substrate's own lines from each other varies by up to about 0.4 eV (0.7 in SrTiO₃). No shift of a surface species from a free molecule was checked against measurements, and such a one also has the error of the face's vacuum level. The lines are for this coverage, and include the field of the species in the other cells. In three PBEsol tests outside metals, a quarter of the coverage moved a line by 0.14 to 0.37 eV, or 14 to 27% of the species' change to the vacuum level. A line also depends on its structure: bonds 0.02 Å shorter moved one molecule's Hf 4f by 0.22 eV.", "substrate": {"about": "Its own lines are of a hole on one atom near the clean slab's middle, which is only 5 Å under its outermost atoms, moved by their initial-state shifts to the mean of that element's atoms there.", "binding_energy_eV": {"In 3d5/2": {"r²SCAN": 448.97, "HSE06": 449.05, "PBEsol": 448.82}, "Ga 2p3/2": {"r²SCAN": 1121.72, "HSE06": 1121.84, "PBEsol": 1121.49}, "Zn 2p3/2": {"r²SCAN": 1025.85, "HSE06": 1025.97, "PBEsol": 1025.75}, "O 1s": {"r²SCAN": 534.55, "HSE06": 534.54, "PBEsol": 534.64}}, "standard_deviation_of_those_atoms'_levels_in_r²SCAN_eV": {"In": 0.35, "Ga": 0.36, "Zn": 0.21, "O": 0.43}, "electronic_permittivity_in_the_slab's_middle_in_r²SCAN": 4.0, "change_of_the_vacuum_level_from_the_clean_face's_in_r²SCAN_eV": 0.11}, "lines": [{"line": "O 1s", "atom": "O1", "which_is": "O in C5HF6O2, bonded to C, and to Ga of the surface", "atoms_like_it_with_itself": 2, "bond_lengths_ang": {"C": [1.24], "surface Ga": [2.26]}, "height_over_the_clean_face's_outermost_heavy_atom_ang": -0.2, "binding_energy_eV": {"r²SCAN": 537.2, "HSE06": 537.22, "PBEsol": 537.12}, "shifts": [{"from": "the substrate's own line", "eV": {"r²SCAN": 2.66, "HSE06": 2.68, "PBEsol": 2.48}, "initial-state_part_in_r²SCAN_eV": 1.75, "final-state_part_in_r²SCAN_eV": 0.91}, {"from": "free Hhfac's O bonded to C", "eV": {"r²SCAN": -1.7, "HSE06": -1.7, "PBEsol": -1.82}, "initial-state_part_in_r²SCAN_eV": -0.38, "final-state_part_in_r²SCAN_eV": -1.32}], "in_r²SCAN": {"bader_charge_without_and_with_the_hole_e": [-1.2, -0.73], "species'_gain_of_bader_electrons_with_the_hole": 0.15, "range_of_the_like_atoms'_initial-state_shifts_from_this_one_eV": [0.0, 0.22], "correction_for_the_hole's_images_already_included_eV": 2.98}}, {"line": "F 1s", "atom": "F2", "which_is": "F in C5HF6O2, bonded to C", "atoms_like_it_with_itself": 6, "bond_lengths_ang": {"C": [1.34]}, "height_over_the_clean_face's_outermost_heavy_atom_ang": 3.6, "binding_energy_eV": {"r²SCAN": 693.47, "HSE06": 693.57, "PBEsol": 693.35}, "shifts": [{"from": "free Hhfac's F bonded to C (the mean of 6 such atoms, at 694.49 eV in r²SCAN, which lie from 694.41 to 694.63)", "eV": {"r²SCAN": -1.01, "HSE06": -0.96, "PBEsol": -1.09}, "initial-state_part_in_r²SCAN_eV": -0.28, "final-state_part_in_r²SCAN_eV": -0.73}], "in_r²SCAN": {"bader_charge_without_and_with_the_hole_e": [-0.67, 0.07], "species'_gain_of_bader_electrons_with_the_hole": 0.1, "range_of_the_like_atoms'_initial-state_shifts_from_this_one_eV": [-0.15, 0.32], "correction_for_the_hole's_images_already_included_eV": 3.41}}, {"line": "C 1s", "atom": "C3", "which_is": "C in C5HF6O2, bonded to O and 2 C", "atoms_like_it_with_itself": 2, "bond_lengths_ang": {"O": [1.28], "C": [1.53]}, "height_over_the_clean_face's_outermost_heavy_atom_ang": 1.5, "rerun": "So r²SCAN and HSE06 were run again from r²SCAN's own ground state, which stops sooner, with less of that transfer, and those are the values here. Where a transfer is real, the first value may be the better one. PBEsol's correction for the images takes the new dipole too. At first r²SCAN gave 292.14 eV.", "doubt": "Its energy was slow to settle, probably as electrons drifted into a level that the hole pulls down. So every functional's value may include some or all of that transfer, and a measured line may be split, or lie higher. ", "binding_energy_eV": {"r²SCAN": 292.6, "HSE06": 292.85, "PBEsol": 292.37}, "shifts": [{"from": "free Hhfac's C bonded to O and 2 C (the mean of 2 such atoms, at 294.40 eV in r²SCAN, which lie from 294.33 to 294.47)", "eV": {"r²SCAN": -1.8, "HSE06": -1.76, "PBEsol": -1.94}, "initial-state_part_in_r²SCAN_eV": -0.35, "final-state_part_in_r²SCAN_eV": -1.45}], "in_r²SCAN": {"bader_charge_without_and_with_the_hole_e": [0.73, -0.33], "species'_gain_of_bader_electrons_with_the_hole": 0.29, "range_of_the_like_atoms'_initial-state_shifts_from_this_one_eV": [0.0, 0.11], "correction_for_the_hole's_images_already_included_eV": 3.03}}, {"line": "C 1s", "atom": "C4", "which_is": "C in C5HF6O2, bonded to 3 F and C", "atoms_like_it_with_itself": 2, "bond_lengths_ang": {"F": [1.34, 1.34, 1.35], "C": [1.53]}, "height_over_the_clean_face's_outermost_heavy_atom_ang": 2.7, "doubt": "Its energy was slow to settle, probably as electrons drifted into a level that the hole pulls down. So every functional's value may include some or all of that transfer, and a measured line may be split, or lie higher. ", "binding_energy_eV": {"r²SCAN": 297.56, "HSE06": 297.89, "PBEsol": 297.26}, "shifts": [{"from": "free Hhfac's C bonded to 3 F and C (the mean of 2 such atoms, at 298.93 eV in r²SCAN, which lie from 298.76 to 299.11)", "eV": {"HSE06": -1.31, "PBEsol": -1.46}, "initial-state_part_in_r²SCAN_eV": -0.41, "final-state_part_in_r²SCAN_eV": -0.97}], "in_r²SCAN": {"bader_charge_without_and_with_the_hole_e": [1.87, 0.89], "species'_gain_of_bader_electrons_with_the_hole": 0.13, "range_of_the_like_atoms'_initial-state_shifts_from_this_one_eV": [0.0, 0.2], "correction_for_the_hole's_images_already_included_eV": 3.28}}, {"line": "C 1s", "atom": "C5", "which_is": "C in C5HF6O2, bonded to H and 2 C", "atoms_like_it_with_itself": 1, "bond_lengths_ang": {"H": [1.08], "C": [1.41]}, "height_over_the_clean_face's_outermost_heavy_atom_ang": 1.7, "doubt": "Its energy was slow to settle, probably as electrons drifted into a level that the hole pulls down. So every functional's value may include some or all of that transfer, and a measured line may be split, or lie higher. ", "binding_energy_eV": {"r²SCAN": 290.12, "HSE06": 290.21, "PBEsol": 290.04}, "shifts": [{"from": "free Hhfac's C bonded to H and 2 C", "eV": {"r²SCAN": -1.67, "HSE06": -1.62, "PBEsol": -1.77}, "initial-state_part_in_r²SCAN_eV": -0.48, "final-state_part_in_r²SCAN_eV": -1.19}], "in_r²SCAN": {"bader_charge_without_and_with_the_hole_e": [0.1, -1.22], "species'_gain_of_bader_electrons_with_the_hole": 0.17, "correction_for_the_hole's_images_already_included_eV": 3.09}}, {"line": "Ga 2p3/2", "atom": "Ga6", "which_is": "surface Ga bonded to 4 O, and to O of the species", "atoms_like_it_with_itself": 1, "bond_lengths_ang": {"O": [1.87, 1.87, 1.89, 1.92], "species O": [2.26]}, "height_over_the_clean_face's_outermost_heavy_atom_ang": -2.4, "binding_energy_eV": {"r²SCAN": 1122.36, "HSE06": 1122.52, "PBEsol": 1122.11}, "shifts": [{"from": "the substrate's own line", "eV": {"r²SCAN": 0.64, "HSE06": 0.68, "PBEsol": 0.62}, "initial-state_part_in_r²SCAN_eV": 0.45, "final-state_part_in_r²SCAN_eV": 0.19}], "in_r²SCAN": {"bader_charge_without_and_with_the_hole_e": [1.93, 2.32], "correction_for_the_hole's_images_already_included_eV": 2.65}}, {"line": "O 1s", "atom": "O7", "which_is": "surface O bonded to H, Zn and Ga", "atoms_like_it_with_itself": 1, "bond_lengths_ang": {"H": [0.96], "Zn": [1.91], "Ga": [1.96]}, "height_over_the_clean_face's_outermost_heavy_atom_ang": -0.5, "binding_energy_eV": {"r²SCAN": 536.88, "HSE06": 536.86, "PBEsol": 536.86}, "shifts": [{"from": "the substrate's own line", "eV": {"r²SCAN": 2.33, "HSE06": 2.33, "PBEsol": 2.21}, "initial-state_part_in_r²SCAN_eV": 0.91, "final-state_part_in_r²SCAN_eV": 1.42}], "in_r²SCAN": {"bader_charge_without_and_with_the_hole_e": [-1.28, -0.79], "correction_for_the_hole's_images_already_included_eV": 2.81}}, {"line": "Ga 2p3/2", "atom": "Ga8", "which_is": "surface Ga bonded to 3 O, and to O of the species", "atoms_like_it_with_itself": 1, "bond_lengths_ang": {"O": [1.81, 1.83, 1.86], "species O": [1.94]}, "height_over_the_clean_face's_outermost_heavy_atom_ang": -1.3, "binding_energy_eV": {"r²SCAN": 1122.64, "HSE06": 1122.79, "PBEsol": 1122.37}, "shifts": [{"from": "the substrate's own line", "eV": {"r²SCAN": 0.93, "HSE06": 0.95, "PBEsol": 0.88}, "initial-state_part_in_r²SCAN_eV": 0.56, "final-state_part_in_r²SCAN_eV": 0.37}], "in_r²SCAN": {"bader_charge_without_and_with_the_hole_e": [1.92, 2.31], "correction_for_the_hole's_images_already_included_eV": 2.76}}], "agreement_of_the_functionals": {"shifts_whose_sign_they_agree_on": 9, "shifts_whose_sign_they_disagree_on": 0, "their_mean_span": "0.13 eV, or 8% of the shifts' mean size"}, "clean_face's_top_atoms'_binding_energies_in_r²SCAN_eV": ["O bonded to H, Ga and In, 2.7 Å deep: 535.99", "O bonded to H, Ga and In, 0.3 Å deep: 537.20", "Ga bonded to 4 O, 2.0 Å deep: 1121.90", "Ga bonded to 4 O, 2.5 Å deep: 1122.23", "O bonded to H and Ga, 0.0 Å deep: 536.09", "O bonded to H and Ga, 0.4 Å deep: 536.46", "O bonded to H and 2 Zn, 1.8 Å deep: 536.45", "O bonded to H, In and Zn, 0.5 Å deep: 535.83", "Ga bonded to 5 O, 1.8 Å deep: 1122.26"], "structure": {"about": "In Å, with z along the outward normal. The atoms with lines are numbered, and the rest of the species and the slab's nearest atoms follow.", "cell_ang": [[10.829, 0.0, 0.0], [0.318, 10.751, 0.0], [0.0, 0.0, 26.0]], "atoms": ["O1 0.00 0.00 0.00", "F2 -1.73 2.77 3.79", "C3 -0.68 2.23 1.70", "C4 -0.95 3.25 2.81", "C5 -1.17 0.95 1.83", "Ga6 0.32 -0.19 -2.23", "O7 2.68 3.23 -0.39", "Ga8 -0.28 2.62 -1.15", "O 0.03 2.73 0.76", "C -0.80 -0.08 0.94", "C -1.42 -1.47 1.24", "F -1.01 -2.39 0.37", "F -2.76 -1.42 1.19", "F -1.08 -1.88 2.48", "F 0.22 3.61 3.37", "F -1.52 4.35 2.32", "H -1.80 0.71 2.67", "H 2.31 2.96 0.46", "O -1.99 2.06 -1.23", "O 0.13 4.35 -1.60", "O 1.02 1.54 -1.93", "O 1.69 -1.44 -1.91", "O -1.48 -0.66 -2.36", "Zn 1.97 4.87 -1.05", "O 0.79 -0.25 -4.09", "Ga 2.91 1.79 -1.69", "H -2.37 2.31 -2.08", "H -2.75 -4.00 -0.11", "H 2.52 0.29 0.24", "H 4.45 3.74 -2.17", "H 0.75 -4.24 0.70", "O 3.92 3.07 -2.66", "O 3.34 0.57 -0.18", "H -4.34 0.38 -0.46", "Zn 1.12 -3.23 -1.62", "O -0.62 -3.58 -2.39", "O -4.51 -0.33 -1.09", "O -0.92 2.18 -4.13", "O 1.45 -4.24 0.03", "In 2.63 -1.38 -3.93", "Ga 0.57 1.40 -4.90"]}, "run_times": ["the ground state of a slab in VASP, in PBEsol and then r²SCAN and then HSE06, with its answer to a field (120 atoms): 2,638 s on 16 vCPUs (AMD EPYC).", "a core hole of a slab in VASP, in PBEsol and then r²SCAN and then HSE06, 8 runs (120 atoms): 1,276 to 2,113 s each on 16 vCPUs (AMD EPYC, Intel Xeon).", "a core hole of a slab in VASP, in r²SCAN and then HSE06 (120 atoms): 2,508 s on 16 vCPUs (AMD EPYC)."]}